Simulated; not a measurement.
{"material": "amorphous Si₄₂N₃₂H₂₆ at 2.024 g/cm³", "nominal_atomic_percent": {"H": 26.0, "N": 32.0, "Si": 42.0}, "how_its_cells_were_made": "Learned potentials (NEPs) cooled 6 melts of about 123 atoms (starting temperature 3400 to 4000 K) at 7.5 to 33 K/ps, at the stated density. Of several coolings of each, the amorphous one of lowest energy was annealed by the learned potential PET-MAD. The amorphous ones were 4 from NEP89 and 2 from the NEP fitted to PBEsol. VASP, in r²SCAN+rVV10 without spin, then relaxed each glass's atoms at 0 K. Springs hindered gas molecules from forming while it was hot. The density is an input. So fast a quench leaves far more dangling bonds than a real film has, and the composition may really crystallise or unmix.", "cell": "Number 6 of 6. One cell's values scatter about the glass's.", "atoms_in_the_cell": {"H": 32, "N": 38, "Si": 51}, "structure": {"method": "A learned potential's quench, last relaxed in r²SCAN+rVV10 by our DFT code.", "cubic_cell_side_angstrom": 11.789, "positions_angstrom": {"H": [[5.84, 11.42, 3.35], [1.74, 2.64, 2.87], [1.96, 1.34, 0.83], [5.34, 5.79, 8.07], [7.24, 8.63, 9.31], [3.13, 10.54, 0.79], [1.44, 5.86, 11.13], [5.4, 8.93, 11.34], [4.21, 4.6, 0.02], [5.46, 8.45, 4.77], [4.66, 6.68, 10.93], [5.26, 9.57, 2.56], [7.71, 9.09, 3.21], [8.0, 6.41, 7.98], [0.26, 0.18, 3.12], [2.78, 11.68, 6.41], [8.05, 1.01, 7.95], [4.47, 6.23, 4.86], [7.26, 11.03, 9.65], [0.21, 7.57, 6.5], [4.77, 8.22, 9.08], [0.59, 4.86, 2.22], [8.37, 5.36, 2.45], [3.54, 2.79, 10.31], [3.06, 0.29, 8.8], [3.43, 0.05, 3.17], [4.1, 0.16, 11.22], [3.55, 3.31, 8.06], [4.77, 3.68, 2.62], [1.99, 3.74, 0.7], [3.42, 1.88, 5.48], [4.38, 10.67, 4.76]], "N": [[8.67, 4.52, 9.62], [1.19, 7.33, 8.95], [7.66, 3.85, 0.34], [7.19, 2.54, 2.73], [3.18, 8.14, 1.78], [11.41, 7.18, 2.34], [5.85, 3.97, 9.84], [2.45, 9.65, 7.99], [2.7, 7.06, 6.57], [11.24, 5.22, 9.57], [2.74, 4.36, 5.33], [11.23, 2.66, 8.32], [9.74, 3.2, 2.07], [7.12, 4.05, 7.27], [0.57, 0.11, 7.83], [0.8, 9.36, 0.92], [10.44, 10.04, 2.54], [5.48, 2.27, 0.24], [0.8, 2.47, 5.96], [9.94, 5.41, 0.36], [10.53, 2.95, 11.12], [1.91, 6.49, 3.88], [11.23, 7.56, 11.21], [1.13, 9.11, 3.68], [10.64, 0.37, 9.98], [10.05, 10.03, 11.59], [9.88, 4.75, 7.05], [10.51, 0.71, 1.05], [9.69, 1.01, 3.76], [8.69, 3.44, 4.85], [0.85, 5.02, 7.21], [5.62, 3.2, 5.03], [9.03, 7.94, 1.3], [7.94, 10.7, 1.47], [4.38, 3.37, 7.47], [2.84, 8.67, 10.78], [0.58, 9.95, 9.97], [11.49, 4.93, 4.66]], "Si": [[9.8, 4.84, 5.26], [4.47, 8.09, 10.53], [1.2, 6.69, 7.35], [2.5, 8.03, 3.38], [7.34, 4.13, 10.53], [7.5, 0.07, 0.37], [1.83, 8.9, 9.4], [11.28, 4.42, 8.03], [10.41, 6.99, 0.87], [11.78, 8.95, 2.4], [4.66, 3.41, 11.06], [10.36, 10.17, 5.69], [0.43, 6.49, 10.25], [5.56, 2.67, 3.36], [5.17, 0.52, 0.4], [2.87, 8.81, 6.49], [8.89, 4.51, 1.39], [8.83, 2.48, 3.39], [8.43, 5.0, 7.9], [1.38, 2.59, 1.43], [9.21, 9.67, 1.3], [11.55, 9.28, 11.33], [5.62, 4.33, 8.11], [3.03, 6.04, 5.14], [8.64, 8.68, 5.81], [11.39, 10.93, 8.93], [10.65, 11.78, 2.65], [2.25, 11.39, 7.77], [9.79, 9.59, 7.92], [7.06, 2.31, 0.99], [7.2, 3.04, 5.82], [7.78, 0.77, 6.49], [11.66, 1.52, 6.91], [10.86, 1.99, 9.78], [6.94, 10.28, 6.53], [10.86, 2.39, 1.02], [1.03, 4.06, 5.69], [7.97, 7.71, 2.7], [2.51, 9.22, 0.63], [10.11, 4.6, 10.65], [6.16, 6.31, 2.99], [8.26, 6.63, 4.72], [7.63, 9.93, 8.7], [0.79, 9.36, 5.32], [0.39, 5.87, 3.28], [9.89, 0.62, 5.5], [4.0, 3.19, 5.78], [9.74, 11.71, 11.46], [4.68, 8.22, 2.83], [4.91, 9.58, 5.6], [4.79, 0.49, 2.76]]}}, "density": {"method": "It's an input.", "g_per_cm3": 2.02}, "pressure": {"method": "The static pressure at that density, in r²SCAN+rVV10 by our DFT code.", "known_error": "It was within 1.5 GPa of VASP's in 19 films. It depends on the quench, and isn't a prediction of a deposited film's stress.", "gpa": -1.5}, "thermal_conductivity": {"method": "Calculated by the harmonic theory of Allen and Feldman, in r²SCAN+rVV10 without spin, by our plane-wave PAW DFT code. That relaxed the cell's atoms again at its volume, to 0.003 eV/Å, and found its force constants by perturbation theory, at 500 eV and the k-point (¼, ¼, ¼). They were interpolated to 4×4×4 wavevectors, with the long-ranged forces of the Born charges. A mode's diffusivity sums its couplings to the others by the heat flux, and we gave that sum's delta function a Gaussian's standard deviation of 1.6 meV, which is four spacings of the lower half of the modes. The modes have Bose–Einstein statistics, and the structure is frozen at every temperature. Anharmonicity, the long free paths of sound waves, any electrons' heat and a film's interfaces are left out.", "known_error": "It failed its check, and can read far too low. For 17 films of silicon nitride, silicon and carbon at room temperature, it gave a median 0.7 of the measured value, and 0.4 to 1.0 for eight in ten. It told them apart no better than one constant does. Hydrogenated silicon came out at a third of the measured value, and a bulk diamond-like carbon at under a tenth. Three carbon films read 0.8 to 1.5 at room temperature, and 0.4 to 0.9 at 100 K.", "at_300_k_w_per_m_k": 0.625, "along_x_y_and_z_at_300_k_w_per_m_k": [0.457, 0.668, 0.752], "by_temperature_w_per_m_k": {"100 K": 0.285, "150 K": 0.413, "200 K": 0.505, "250 K": 0.574, "300 K": 0.625, "400 K": 0.695, "500 K": 0.738, "600 K": 0.765}}, "dielectric_response": {"method": "Perturbation theory in r²SCAN+rVV10 by our DFT code, on a shifted 2×2×2 mesh, with the ions' part from the harmonic modes at Γ. One soft mode can dominate that part in a cell.", "known_error": "These weren't checked against measurements, and defect levels in a quenched cell's gap can inflate them. In 16 cells the electronic constant was a median 7% above that of a method in VASP, and the static one 11%.", "electronic_dielectric_constant": 4.72, "static_dielectric_constant": 7.6, "mean_born_charges_e": {"H": -0.43, "N": -2.55, "Si": 2.17}}, "run_times": ["r²SCAN+rVV10 relaxation, perturbation theory with a field and Allen–Feldman sums in our DFT code (121 atoms): 1,690 s on 16 vCPUs (AMD EPYC)."]}